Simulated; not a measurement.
{"formula": "RhSn2", "space_group": "I4/mcm", "property": "relaxed structure and ground state", "method": {"name": "optB86b-vdW", "program": "VASP 6.6.1", "in_general": "The crystal is relaxed with density functional theory in VASP, a plane-wave PAW code, using optB86b-vdW, a nonlocal van der Waals functional, with spin. DFT starts from a learned potential's guess (PET-MAD or PET-OMat) where that lies near the starting structure, and from the starting structure too where the guess goes far. A few collinear magnetic orders are tried wherever a moment survives, and the relaxation keeps the starting symmetry unless such an order lowers it. All this is at 0 K, for perfectly ordered crystals, without zero-point energy, spin–orbit coupling or a Hubbard U. VASP gives the energies, forces and stresses, and our own optimiser moves the atoms and the cell, with the stress corrected for the finite cutoff."}, "structure": {"cell": {"a": 6.446, "c": 5.725}, "sites": [["Rh", "4a", 0, 0, 0.25], ["Sn", "8h", 0.1621, 0.6621, 0]], "relaxed_in": "optB86b-vdW", "starting_structure": "a measured one from the Crystallography Open Database", "before_relaxation": {"space_group": "I4/mcm", "cell": {"a": 6.41, "c": 5.656}, "sites": [["Rh", "4a", 0, 0, 0.25], ["Sn", "8h", 0.1605, 0.6605, 0]]}}, "values": {"volume_Å3_per_atom": 19.82, "density_g_per_cm3": 9.5, "formation_energy_eV_per_atom": -0.401, "band_gap_eV": 0.0, "magnetic_order": "none"}, "measured": ["Measured at an unlisted temperature: a = 6.410 Å and c = 5.656 Å (Havinga et al., Journal of the Less-Common Metals 27, 169, 1972; COD 1523795). The relaxed volume is 2.4% larger. In the measured cell, the relaxed fractional coordinates put every atom within 0.02 Å of its measured place."], "notes_on_the_results": {"notes": ["Relaxed RhSn₂: space group I4/mcm, 6 atoms in the primitive cell, 19.82 Å³ per atom, 9.50 g/cm³", "Neighbours: Rh has 8 Sn at 2.81 Å and 2 Rh at 2.86 Å. Sn has 4 Rh at 2.81 Å and 11 Sn at 2.96 to 3.54 Å.", "Formation energy: −0.401 eV per atom, from fcc Rh (space group Fm-3m) and white Sn (space group I4_1/amd; optB86b-vdW puts this form 23 meV per atom lower than grey Sn).", "Magnetism: no moments. No lower state came from starting with parallel spins.", "Band gap (optB86b-vdW): none, so it is a metal. The density of states at the Fermi level, averaged over about 0.1 eV, is 0.43 per eV per atom."]}, "run_times": {"this_calculation": ["VASP, optB86b-vdW single point, 4 runs (6 atoms): from 37 s (192 k-points, light settings) to 54 s (360 k-points) on 16 vCPUs, summing to 2.9 min.", "The learned potential PET-OMat, finite-difference Hessian to precondition DFT's relaxation, 2 runs (6 atoms): 7 to 8 s each on 4 vCPUs (Intel Xeon).", "VASP, optB86b-vdW relaxation, 2 runs (6 atoms, 3 steps): 1.7 min (192 k-points) and 2.2 min (360 k-points) on 16 vCPUs (Intel Xeon).", "VASP, optB86b-vdW single point with band energies (6 atoms, 360 k-points, bands at 94 k-points): 2.2 min on 16 vCPUs (AMD EPYC).", "Together these used 2.4 vCPU-hours."]}}